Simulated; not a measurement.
{"formula": "Cr3CoAs4", "space_group": "P2/m", "property": "band gap", "method": {"name": "HSE06, without phonons or spin–orbit coupling", "program": "dft", "known_error": "In our tests HSE06 closed several narrow gaps, of up to 0.3 eV, and an optical one of 0.75 eV. A zero can also be false where the real crystal has a lower symmetry."}, "notes": ["The run keeps the crystal's symmetry, so it could miss a gap that needs orbitals or charges to order.", "The remaining notes are on the crystal's structure and ground state.", "r²SCAN puts the magnetic metals Cr, Fe and Co too low in energy beside many of their compounds, so one that has been made can seem unstable, most of all where that element is among its competing phases.", "r²SCAN can give a metal moments that are too large, or that the real one lacks, and can choose the wrong order.", "r²SCAN's large moments on Cr made several metals' volumes over 5% too large in our tests."], "caution": "The crystal's structure or ground state is in some doubt; see the notes after the results.", "values": {"band_gap_eV": 0.0}, "structure": {"cell": {"a": 5.377, "b": 3.693, "c": 6.422, "beta": 90.19}, "sites": [["Cr", "1a", 0, 0, 0], ["Cr", "1d", 0.5, 0, 0], ["Cr", "1f", 0, 0.5, 0.5], ["Co", "1h", 0.5, 0.5, 0.5], ["As", "2m", 0.267, 0, 0.6598], ["As", "2n", 0.2575, 0.5, 0.1735]], "relaxed_in": "r²SCAN", "starting_structure": "a calculated one, made by putting other elements into a structure from the Materials Project or the Crystallography Open Database and relaxing it with the learned potential PET-OMat"}, "ground_state": {"method": "r²SCAN", "program": "dft", "energy_above_hull_meV_per_atom": 37, "band_gap_eV": 0.0, "magnetic_order": "ferrimagnetic"}, "notes_on_the_results": {"notes": ["Neither spin has a gap at the Fermi level in HSE06.", "The remaining notes are on the crystal's structure and ground state.", "The crystal's relaxation began in space group Pm with 8 atoms in the primitive cell, and ended within 0.03 Å of the higher symmetry of space group P2/m.", "A non-collinear magnetic order, of which none was calculated, is likely to be lower.", "Against the structure on which the magnetic orders were first compared, the lowest one's relaxation strains the crystal by up to 3.7% and shifts atoms by up to 0.10 Å."]}, "run_times": {"this_property": ["HSE06 single point with band energies (8 atoms, 120 k-points, bands at 11 k-points, spin-polarised): 70 s on 16 vCPUs (AMD EPYC).", "HSE06 single point (8 atoms, 120 k-points, spin-polarised): 53 s on 16 vCPUs (AMD EPYC).", "Together these used 33 vCPU-minutes."]}}